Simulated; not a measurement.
{"material": "amorphous SiO₂/largely crystalline HfO₂ with an oxide layer of 75% La and 25% Lu", "family": "dipole layers between amorphous silica and largely crystalline hafnia", "design": {"dopant": "Lu", "codopant": "La", "share": 75}, "added_cations_1e14_per_cm2": {"La": 5.44, "Lu": 1.81}, "method": "Learned potentials made this structure. NEP89 quenched the two films, and PET-MAD relaxed them, and then, with every mass set to 25 u, melted the middle of the stack at 5000 K, held it at 3200 K for 4.5 ps, cooled it to 1400 K in 9 ps and then to 100 K, and relaxed it. r²SCAN at 500 eV (PAW, Γ point, dipole correction) then relaxed it for up to 12 steps, towards 0.12 eV/Å. Atoms tagged 0 stayed where the potentials put them, and those tagged 2 moved as one body. The undoped stacks' and crystalline oxides' values were calculated beforehand in the DFT code, with the same PAW files. A threshold shift is the vacuum step of a blank, which is the same stack with a layer of HfO₂, less this stack's.", "check_against_measurements": "This method missed its check: for six elements, differences between mean shifts were 0.32 V off, where 0.25 was allowed and predicting no change gives 0.44. That supports a large change's direction, and not its size. The other quantities are unchecked. No measured shift was compared for Lu.", "limits": "There is no silicon channel, gate metal or fixed charge, and the layer was put at the interface by hand. The potentials have no explicit long-range electrostatics. PET-MAD's energies favour large dipoles more than r²SCAN's do, so it probably exaggerates differences between layers. The slab's free faces can set its gap. The melt's height is fixed by an assumed volume for each oxide, which the added thickness mostly repeats.", "note": "This is one small glass. Its step scatters from glass to glass by 0.6 to 1.2 V, depending on the layer, so only the mean of many is a prediction. A state's shares are as the DFT code divides it among the atoms, and another division would give other shares.", "zero_of_the_shifts": "The blank only adds HfO₂ to HfO₂, which should shift nothing, yet its vacuum step lies 0.26 ± 0.05 V from that of the stack with no layer, for an unknown cause. So the zero of these shifts is unsure by about that much, and those from the blank were mostly more negative than the measured ones.", "threshold_shift_of_all_cells_V": {"mean": -0.518, "standard_error": 0.065, "cells": 128, "mean_from_the_stack_with_no_layer": -0.254}, "r2SCAN": {"vacuum_step_hafnia_less_silica_eV": -1.491, "slab_gap_eV": 4.307, "highest_filled_state_shares": {"O": 0.92, "Si": 0.0, "Hf": 0.02, "La": 0.03, "Lu": 0.02}, "lowest_empty_state_shares": {"O": 0.39, "Si": 0.0, "Hf": 0.58, "La": 0.02, "Lu": 0.01}, "threshold_shift_V": -0.002, "largest_force_left_eV_per_angstrom": 0.131, "dopants": {"La": {"effective_coordination_number": 5.11, "oxygen_bond_angstrom": 2.43, "share_of_its_oxygens_on_Si": 0.52, "share_of_its_oxygens_on_Hf": 0.59}, "Lu": {"effective_coordination_number": 5.16, "oxygen_bond_angstrom": 2.219, "share_of_its_oxygens_on_Si": 0.45, "share_of_its_oxygens_on_Hf": 0.45}}, "Si_O_Si_bridges": 41, "oxygens_on_one_Si": 14, "O_O_bonds": 0}, "HSE06_on_that_structure": {"vacuum_step_hafnia_less_silica_eV": -1.623, "slab_gap_eV": 5.336}, "structure_from_the_learned_potentials": {"cell_angstrom": [10.5, 10.5, 29.0], "elements": "O Si Si O O Si Si O O Si O O Si O O O O O Si O O O O O O O O O Si O O Si O O O Si Si O O O Si O O O Si O O Si O O Si Si Si O Si O O O O Si O O Si Si Si O Si Si O O O O Hf Hf O Hf Hf O O O Hf Hf O O O O O O O O O O Hf O O O Hf Hf Hf O O O O O O Hf O Hf O O O O O O O O O Hf Hf Hf O O O Hf O O O Hf O O Hf Hf Hf O O Hf O O Hf O O Hf O Hf O La O O O Lu O La O O O O O Lu La La La La O O", "tags": "10001011111010010011000010101010111011110000100001011100011010100010011012111211221212221212222112122111222112121122222121111112121121222211112211111111111111111111", "positions_angstrom": [[10.373, 0.168, 9.605], [2.773, 7.508, 5.896], [5.548, 6.995, 6.7], [3.584, 1.217, 7.641], [4.451, 4.573, 10.273], [3.217, 6.475, 8.406], [10.486, 5.133, 10.386], [0.661, 2.879, 14.512], [3.967, 10.288, 10.052], [7.161, 10.271, 10.98], [8.63, 2.025, 9.442], [2.497, 7.604, 7.495], [1.597, 2.685, 11.006], [8.548, 8.969, 5.738], [0.393, 4.509, 6.474], [10.215, 9.353, 14.212], [6.854, 7.806, 7.212], [10.115, 5.268, 8.837], [3.781, 1.176, 9.272], [6.139, 0.779, 11.822], [9.142, 8.653, 8.308], [6.147, 5.694, 5.938], [2.276, 0.732, 5.508], [8.913, 0.657, 7.275], [0.16, 1.993, 11.364], [10.33, 0.14, 5.131], [1.244, 4.147, 10.451], [8.212, 4.478, 7.182], [9.566, 1.173, 10.523], [4.796, 1.503, 5.358], [9.215, 4.647, 11.22], [2.027, 4.667, 6.428], [2.906, 6.79, 9.972], [8.672, 0.231, 11.526], [5.057, 2.148, 9.593], [0.05, 9.358, 8.728], [5.454, 3.704, 9.388], [2.445, 1.888, 9.93], [6.93, 8.884, 11.721], [2.144, 8.135, 12.124], [6.69, 4.342, 6.639], [7.545, 0.778, 5.014], [4.416, 7.71, 5.744], [2.776, 3.269, 6.018], [6.758, 1.82, 12.989], [5.593, 3.934, 7.781], [2.401, 5.958, 5.46], [9.656, 5.201, 7.29], [9.346, 6.672, 6.679], [7.847, 2.692, 12.143], [8.824, 0.057, 5.743], [1.83, 3.674, 13.81], [1.655, 7.517, 10.724], [0.977, 8.449, 9.636], [1.202, 10.078, 5.836], [2.55, 5.073, 7.916], [4.798, 6.534, 8.06], [0.43, 6.506, 11.123], [6.961, 3.986, 9.949], [6.364, 1.635, 5.772], [2.398, 2.892, 12.418], [6.475, 1.238, 7.354], [7.725, 4.089, 11.353], [3.366, 1.736, 6.125], [7.773, 1.135, 8.337], [0.888, 9.844, 7.426], [5.209, 7.685, 14.736], [8.456, 7.984, 7.004], [6.737, 3.186, 5.526], [5.969, 9.078, 14.396], [7.183, 10.473, 9.38], [1.851, 8.677, 5.242], [2.624, 4.353, 16.785], [4.491, 2.288, 23.56], [1.674, 5.189, 13.285], [1.126, 3.482, 19.804], [0.917, 8.493, 19.902], [2.74, 1.14, 23.984], [8.316, 1.767, 18.969], [1.918, 6.19, 16.16], [2.738, 10.205, 22.456], [6.243, 10.204, 22.455], [7.812, 4.152, 17.885], [4.49, 3.541, 21.978], [0.701, 1.62, 19.025], [6.243, 8.831, 23.925], [9.741, 8.83, 23.936], [8.002, 8.793, 21.973], [4.532, 10.478, 18.445], [2.738, 6.392, 23.985], [6.274, 10.005, 20.345], [4.491, 0.816, 22.169], [9.738, 4.95, 22.461], [7.99, 6.069, 22.165], [6.242, 1.139, 23.983], [2.69, 9.995, 20.259], [7.873, 3.544, 19.825], [4.49, 7.538, 23.557], [4.399, 3.684, 19.86], [0.982, 8.792, 21.973], [7.993, 3.543, 21.976], [9.716, 9.998, 20.332], [2.875, 2.21, 16.942], [3.138, 0.363, 13.744], [0.99, 0.82, 22.168], [2.737, 4.952, 22.463], [4.489, 6.066, 22.17], [9.724, 0.411, 18.39], [9.695, 7.464, 19.648], [6.242, 3.58, 23.931], [6.232, 6.759, 15.696], [7.993, 0.819, 22.164], [2.592, 10.19, 16.521], [4.664, 7.865, 17.836], [0.989, 3.541, 21.981], [2.736, 8.832, 23.924], [6.24, 6.391, 23.983], [7.993, 2.286, 23.558], [6.24, 4.953, 22.46], [8.071, 2.73, 16.461], [4.492, 8.791, 21.973], [9.565, 1.34, 16.561], [6.329, 7.544, 19.759], [6.422, 0.72, 18.694], [6.26, 4.802, 20.252], [3.027, 2.296, 19.636], [8.718, 7.091, 13.943], [7.992, 7.538, 23.556], [7.844, 4.153, 15.091], [9.736, 3.578, 23.934], [8.055, 8.55, 19.935], [2.521, 0.71, 18.382], [0.987, 7.539, 23.557], [1.147, 4.222, 18.012], [9.737, 6.387, 23.985], [9.741, 10.2, 22.458], [9.74, 1.135, 23.986], [0.988, 6.067, 22.169], [4.461, 8.741, 19.676], [7.953, 9.74, 18.267], [4.262, 4.613, 17.972], [7.299, 5.807, 14.153], [2.74, 3.581, 23.936], [0.99, 2.286, 23.563], [6.443, 1.675, 16.821], [0.946, 0.6, 14.93], [7.496, 0.958, 14.134], [3.66, 7.943, 15.012], [2.704, 4.734, 20.395], [2.76, 8.023, 16.979], [6.871, 5.051, 12.324], [0.787, 7.159, 14.004], [5.343, 6.643, 13.457], [5.495, 2.688, 13.503], [0.827, 9.586, 18.189], [2.613, 7.661, 19.28], [5.98, 2.352, 19.715], [8.065, 9.325, 13.652], [4.36, 4.69, 12.488], [6.153, 6.099, 17.976], [4.406, 1.3, 15.369], [4.154, 9.551, 12.231], [3.171, 3.73, 14.785], [9.735, 4.251, 20.265]]}, "structure_after_r2SCAN": {"cell_angstrom": [10.5, 10.5, 29.0], "elements": "O Si Si O O Si Si O O Si O O Si O O O O O Si O O O O O O O O O Si O O Si O O O Si Si O O O Si O O O Si O O Si O O Si Si Si O Si O O O O Si O O Si Si Si O Si Si O O O O Hf Hf O Hf Hf O O O Hf Hf O O O O O O O O O O Hf O O O Hf Hf Hf O O O O O O Hf O Hf O O O O O O O O O Hf Hf Hf O O O Hf O O O Hf O O Hf Hf Hf O O Hf O O Hf O O Hf O Hf O La O O O Lu O La O O O O O Lu La La La La O O", "tags": "10001011111010010011000010101010111011110000100001011100011010100010011012111211221212221212222112122111222112121122222121111112121121222211112211111111111111111111", "positions_angstrom": [[10.373, 0.146, 9.642], [2.773, 7.508, 5.896], [5.548, 6.995, 6.7], [3.584, 1.217, 7.641], [4.388, 4.589, 10.172], [3.217, 6.475, 8.406], [10.435, 5.138, 10.388], [0.667, 3.576, 14.751], [3.929, 10.29, 10.018], [7.108, 10.262, 10.944], [8.629, 2.029, 9.434], [2.497, 7.604, 7.495], [1.536, 2.693, 11.045], [8.548, 8.969, 5.738], [0.393, 4.509, 6.474], [10.057, 9.494, 14.13], [6.854, 7.806, 7.212], [10.115, 5.268, 8.837], [3.761, 1.191, 9.276], [6.089, 0.777, 11.775], [9.142, 8.653, 8.308], [6.147, 5.694, 5.938], [2.276, 0.732, 5.508], [8.913, 0.657, 7.275], [0.112, 1.968, 11.402], [10.33, 0.14, 5.131], [1.176, 4.132, 10.452], [8.212, 4.478, 7.182], [9.531, 1.16, 10.521], [4.796, 1.503, 5.358], [9.168, 4.67, 11.239], [2.027, 4.667, 6.428], [2.891, 6.775, 9.98], [8.606, 0.259, 11.516], [5.046, 2.149, 9.594], [0.05, 9.358, 8.728], [5.436, 3.702, 9.374], [2.452, 1.907, 10.015], [6.915, 8.87, 11.671], [2.054, 8.23, 12.059], [6.69, 4.342, 6.639], [7.545, 0.778, 5.014], [4.416, 7.71, 5.744], [2.776, 3.269, 6.018], [6.645, 1.84, 12.951], [5.593, 3.934, 7.781], [2.401, 5.958, 5.46], [9.656, 5.201, 7.29], [9.346, 6.672, 6.679], [7.753, 2.745, 12.164], [8.824, 0.057, 5.743], [1.852, 4.0, 13.766], [1.632, 7.517, 10.694], [0.976, 8.409, 9.571], [1.202, 10.078, 5.836], [2.55, 5.073, 7.916], [4.798, 6.534, 8.06], [0.387, 6.524, 11.099], [6.924, 4.007, 9.967], [6.364, 1.635, 5.772], [2.223, 2.962, 12.507], [6.475, 1.238, 7.354], [7.661, 4.145, 11.383], [3.366, 1.736, 6.125], [7.773, 1.135, 8.337], [0.888, 9.844, 7.426], [5.004, 7.82, 14.673], [8.456, 7.984, 7.004], [6.737, 3.186, 5.526], [5.719, 9.209, 14.244], [7.173, 10.469, 9.351], [1.851, 8.677, 5.242], [1.891, 4.448, 16.565], [3.841, 2.501, 23.414], [1.891, 5.442, 13.073], [0.475, 3.71, 19.664], [0.319, 8.719, 19.745], [2.09, 1.352, 23.839], [7.722, 2.07, 18.717], [1.404, 6.374, 15.921], [2.088, 10.418, 22.311], [5.593, 10.417, 22.31], [7.177, 4.449, 17.787], [3.84, 3.754, 21.833], [0.077, 1.837, 18.961], [5.593, 9.044, 23.78], [9.091, 9.043, 23.791], [7.352, 9.006, 21.828], [3.923, 10.746, 18.3], [2.088, 6.605, 23.84], [5.644, 10.233, 20.197], [3.841, 1.029, 22.024], [9.088, 5.163, 22.316], [7.34, 6.282, 22.02], [5.592, 1.352, 23.838], [2.065, 10.199, 20.124], [7.222, 3.787, 19.689], [3.84, 7.751, 23.411], [3.74, 3.889, 19.696], [0.332, 9.005, 21.828], [7.343, 3.756, 21.831], [9.067, 10.232, 20.205], [2.174, 2.332, 16.736], [2.82, 0.494, 13.689], [0.34, 1.032, 22.022], [2.087, 5.164, 22.318], [3.839, 6.279, 22.025], [9.13, 0.633, 18.273], [9.084, 7.712, 19.488], [5.592, 3.793, 23.786], [6.04, 6.974, 15.68], [7.342, 1.032, 22.019], [1.995, 10.306, 16.392], [4.13, 8.134, 17.73], [0.339, 3.754, 21.835], [2.086, 9.044, 23.779], [5.59, 6.604, 23.838], [7.342, 2.499, 23.413], [5.59, 5.165, 22.315], [7.618, 2.926, 16.475], [3.841, 9.004, 21.828], [9.148, 1.581, 16.456], [5.724, 7.757, 19.653], [5.812, 0.951, 18.544], [5.595, 5.022, 20.111], [2.402, 2.501, 19.452], [8.545, 7.202, 13.921], [7.342, 7.751, 23.411], [7.55, 4.272, 15.042], [9.086, 3.791, 23.789], [7.437, 8.772, 19.792], [1.889, 0.901, 18.234], [0.337, 7.752, 23.412], [0.469, 4.435, 17.864], [9.087, 6.6, 23.84], [9.091, 10.413, 22.313], [9.09, 1.348, 23.84], [0.338, 6.28, 22.024], [3.874, 8.99, 19.539], [7.341, 9.997, 18.144], [3.564, 4.751, 17.802], [7.103, 5.955, 14.147], [2.09, 3.794, 23.79], [0.339, 2.498, 23.417], [5.941, 1.882, 16.672], [0.572, 0.876, 14.82], [7.394, 1.005, 14.1], [3.456, 8.028, 14.979], [2.06, 4.944, 20.248], [2.276, 8.195, 16.783], [6.807, 5.149, 12.312], [0.537, 7.268, 13.841], [5.191, 6.737, 13.43], [5.336, 2.678, 13.393], [0.206, 9.848, 18.076], [2.0, 7.902, 19.068], [5.376, 2.575, 19.572], [7.898, 9.403, 13.606], [4.306, 4.809, 12.367], [5.468, 6.257, 17.877], [3.999, 1.615, 15.25], [3.977, 9.698, 12.246], [3.189, 3.945, 14.732], [9.092, 4.486, 20.139]]}, "run_times": ["melt and quench of 2 cells with the learned potential PET-MAD, 64 runs (164 atoms): 2,238 to 6,788 s each on 4 vCPUs (AMD EPYC, Intel Xeon).", "r²SCAN relaxation, 128 runs (164 atoms): 142 to 1,430 s each on 16 vCPUs (AMD EPYC, Intel Xeon).", "HSE06 single point, 4 runs (164 atoms): 454 to 847 s each on 16 vCPUs (AMD EPYC, Intel Xeon)."]}